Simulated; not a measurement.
{"formula": "Ca3Pd4Sb2", "space_group": "C2/m", "property": "electric field gradients and quadrupole couplings", "method": {"name": "r²SCAN", "program": "our DFT code", "known_error": "In our tests on 74 crystals, 83 quadrupole couplings of various elements lay typically 10% from the measured ones, and within 25% four times in five, though small ones can be far off."}, "notes": ["The gradients are for atoms at rest. Vzz is the tensor's principal value of largest size. A coupling is the size of eQVzz/h, for the isotope's tabulated quadrupole moment Q (Stone, IAEA, INDC(NDS)-0833, 2021). A site's number counts its element's sites in the structure's order.", "Spin–orbit coupling is left out, which can move the gradients at and beside Sb. In our tests it moved some heavy elements' by next to nothing, and Bi's in Bi₂Se₃ by over half."], "caution": "Some of these results are doubtful; see the notes after them.", "values": {"sites": {"Ca1": {"Vzz_1e21_V_per_m2": -3.08, "asymmetry": 0.45, "isotope": "43Ca", "quadrupole_coupling_size_MHz": 3.04, "highest_NQR_line_MHz": 0.637}, "Ca2": {"Vzz_1e21_V_per_m2": -1.61, "asymmetry": 0.99, "isotope": "43Ca", "quadrupole_coupling_size_MHz": 1.59, "highest_NQR_line_MHz": 0.304}, "Pd1": {"Vzz_1e21_V_per_m2": 12.8, "asymmetry": 0.72, "isotope": "105Pd", "quadrupole_coupling_size_MHz": 205, "highest_NQR_line_MHz": 56.7}, "Pd2": {"Vzz_1e21_V_per_m2": 11.7, "asymmetry": 0.3, "isotope": "105Pd", "quadrupole_coupling_size_MHz": 187, "highest_NQR_line_MHz": 55.2}, "Sb": {"Vzz_1e21_V_per_m2": -7.45, "asymmetry": 0.21, "Vzz_axis": "at 82° to its shortest bond (to Pd)", "isotope": "121Sb", "quadrupole_coupling_size_MHz": 97.8, "highest_NQR_line_MHz": 29.1}}}, "structure": {"cell": {"a": 10.248, "b": 4.549, "c": 8.791, "beta": 96.24}, "sites": [["Ca", "2a", 0, 0, 0], ["Ca", "4i", 0.3716, 0, 0.6104], ["Pd", "4i", 0.083, 0, 0.6307], ["Pd", "4i", 0.2649, 0, 0.9113], ["Sb", "4i", 0.3295, 0, 0.2196]], "relaxed_in": "r²SCAN", "starting_structure": "a calculated one from the Alexandria database"}, "ground_state": {"method": "r²SCAN", "program": "our DFT code", "energy_above_hull_meV_per_atom": 59, "magnetic_order": "none"}, "notes_on_the_results": {"notes": ["By Löwdin's projections, Sb's p orbital along the axis of Vzz holds 1.40 electrons, and the two across it 1.21 each on average. These counts move charge from anions to cations, so they compare only between sites with like neighbours, and to about 0.03 electron. In our tests an imbalance of under 0.2 electron followed the gradient poorly.", "The gradient at Pd1 and Pd2 is what is left of large parts that cancel. In our repeats of gradients over 0.3 × 10²¹ V/m² that passed our other checks, our DFT code's and VASP's sizes differed by over a quarter at 3 of 36 sites of Pd and 12 of 55 of Pt.", "At Ca1, Ca2, Pd1 and Pd2, a coarser mesh of k-points may change the gradient by up to a quarter, or by 0.04 × 10²¹ V/m² where it is small.", "Where the asymmetry is near 1, Vzz's sign and axis say little."]}, "run_times": {"this_property": ["Our DFT code, r²SCAN single point with electric field gradients, 2 runs (9 atoms): 22 s (980 k-points) and 35 s (2,160 k-points) on 16 vCPUs (AMD EPYC).", "Our DFT code, r²SCAN single point (9 atoms, 450 k-points): 15 s on 16 vCPUs (AMD EPYC).", "Together these used 19 vCPU-minutes."]}}